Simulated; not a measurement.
{"formula": "AlSb", "space_group": "F-43m", "property": "sound speeds, the Debye temperature, and rough estimates of the thermal conductivity", "method": {"name": "Christoffel's equation for sound, starting from the crystal as relaxed in OFR2", "program": "VASP 6.6.1", "run_in": "OFR2", "by_quantity": ["Debye temperature, longitudinal speed of sound, transverse speed of sound: OFR2, from the elastic constants"], "in_general": "The elastic constants, from strained cells in the ground state's own method, give the speeds and the Debye temperature. Cahill's model gives the conductivity of a glass, and Slack's formula a rough one for the crystal, with no scattering calculated and the anharmonicity guessed from Poisson's ratio. In our test on 51 measured crystals, with r²SCAN's elastic constants, Slack's was typically off by a factor of 2.6, either way. The ground state's own program gives the stresses. Our own scripts fit the elastic constants to them, and apply the published formulas."}, "structure": {"cell": {"a": 6.144}, "sites": [["Al", "4a", 0, 0, 0], ["Sb", "4c", 0.25, 0.25, 0.25]], "relaxed_in": "OFR2", "starting_structure": "a measured one from the Crystallography Open Database"}, "values": {"longitudinal_sound_speed_of_a_polycrystal_in_km/s": 4.79, "shear_sound_speed_of_a_polycrystal_in_km/s": 2.69, "Debye_mean_of_the_sound_speeds_in_km/s": 2.98, "highest_sound_speed_in_any_direction_in_km/s": 5.06, "lowest_sound_speed_in_any_direction_in_km/s": 2.24, "acoustic_impedance_of_a_polycrystal_in_MRayl": 20.4, "Debye_temperature_from_the_elastic_constants_in_K": 288, "least_lattice_thermal_conductivity_at_300_K_by_Cahill's_model_in_W/(m_K)": 0.56, "lattice_thermal_conductivity_at_300_K_by_Slack's_formula_in_W/(m_K)": 14.3}, "notes_on_the_results": {"notes": ["Sound, from the elastic constants by VASP's OFR2: in a polycrystal 4.79 km/s lengthwise and 2.69 in shear, from a bulk modulus of 56.5 GPa, a shear modulus of 30.9 GPa and a density of 4.26 g/cm³. Its acoustic impedance is 20.4 MRayl.", "The three waves' speeds in km/s are 4.47, 3.04 and 3.04 along a. Over all directions they range from 2.24 to 5.06.", "Debye temperature: 288 K, from a mean speed of 2.98 km/s, which is over the single crystal's directions and weights the slowest waves most.", "Cahill's model gives 0.56 W/(m K) at 300 K for the conductivity that its lattice would have as a glass, which is roughly the least that it could have.", "Slack's formula gives 14 W/(m K) at 300 K, for 2 atoms in the primitive cell and a Grüneisen parameter of 1.59, which is only guessed from Poisson's ratio, 0.27. No scattering of phonons was calculated."]}, "run_times": {"this_calculation": ["The learned potential PET-OMat, finite-difference Hessian to precondition DFT's relaxation, 2 runs (2 atoms): 9 s each on 4 vCPUs (AMD EPYC).", "VASP, OFR2 relaxation in a fixed cell for the elastic constants, 2 runs (2 atoms, 7×7×7 k-mesh): 2.5 min (2 steps) and 2.6 min (3 steps) on 4 vCPUs (Intel Xeon).", "Together these used 22 vCPU-minutes."]}}